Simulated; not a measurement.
{"formula": "MgHf2Al3", "space_group": "P6_3/mmc", "property": "relaxed structure and formation energy", "method": {"name": "r²SCAN", "program": "dft", "known_error": "On alloys and other crystals with few anions or none in our tests, it missed measured formation enthalpies by 0.05 eV per atom and volumes by 1.5% on average. Its competing phases and elements may have used any of our builds. Put on one zero, their energies agreed within 0.13 meV per atom in nine of ten, but about one magnetic run in fifty ended in another state."}, "notes": ["A learned potential took the relaxation's first steps, and DFT finished it. No distortion of lower symmetry was looked for, except any that an order of spins or orbitals brings, so the crystal may be unstable against one.", "The values with spin–orbit coupling rest on a further run, with no atom moved and the spins started along c. All the others leave it out.", "The hull is built from a list of measured and predicted phases of these elements, in the same method. Most of those were relaxed by a learned potential and then loosely by DFT, which in a few left the potential's cell as it was.", "In our tests the cohesive energies of 22 transition metals missed by 0.4 eV per atom on average, and a compound carries its elements' errors in proportion.", "The states at the Fermi level are averaged over about 0.1 eV.", "The formation energy is relative to hcp Mg, hcp Hf and fcc Al."], "caution": "Some of these results are doubtful; see the notes after them.", "structure": {"cell": {"a": 5.358, "c": 8.667}, "sites": [["Mg", "2a", 0, 0, 0], ["Hf", "4f", "1/3", "2/3", 0.0652], ["Al", "6h", 0.8271, 0.6542, 0.25]], "relaxed_in": "r²SCAN", "before_relaxation": {"source": "a calculated one from the Alexandria database", "space_group": "P6_3/mmc", "cell": {"a": 5.372, "c": 8.73}, "sites": [["Mg", "2a", 0, 0, 0], ["Hf", "4f", "1/3", "2/3", 0.0664], ["Al", "6h", 0.8273, 0.6546, 0.25]]}}, "values": {"formation_energy_eV_per_atom": -0.35, "energy_above_hull_meV_per_atom": 67, "cohesive_energy_eV_per_atom": 4.55, "band_gap_eV": 0.0, "states_at_fermi_level_per_eV_per_atom": 0.5, "unenhanced_sommerfeld_coefficient_mJ_per_K2_per_mol_of_atoms": 1.19, "density_g_per_cm3": 7.12, "volume_Å3_per_atom": 17.96, "magnetic_order": "ferromagnetic", "kind_of_order_is_decided_in_this_method": false, "net_moment_μB_per_formula_unit": 0.59, "formation_energy_with_spin_orbit_eV_per_atom": -0.351, "band_gap_with_spin_orbit_eV": 0.0, "dimensions_of_bonding": 3, "is_polar": false, "nearest_neighbours_Å": {"Al–Al": 2.58, "Mg–Al": 2.7, "Hf–Al": 3.11}, "neighbours": {"Mg": "6 Al at 2.70 Å and 6 Hf at 3.14 Å [icosahedron]", "Hf": "9 Al (3 at 3.11 and 6 at 3.12 Å), 3 Mg at 3.14 Å and 4 Hf (1 at 3.20 and 3 at 3.29 Å)", "Al": "4 Al (2 at 2.58 and 2 at 2.78 Å), 2 Mg at 2.70 Å and 6 Hf (2 at 3.11 and 4 at 3.12 Å) [icosahedron]"}, "lowest_mixture_of_other_formulas": [{"formula": "Hf6Al7", "space_group": "R-3m", "share_of_atoms": 0.433, "formation_energy_eV_per_atom": -0.489, "structure_is_from": "Alexandria"}, {"formula": "HfAl2", "space_group": "P6_3/mmc", "share_of_atoms": 0.4, "formation_energy_eV_per_atom": -0.512, "structure_is_from": "the Materials Project"}, {"formula": "Mg", "share_of_atoms": 0.167}], "energy_above_that_mixture_meV_per_atom": 67}, "notes_on_the_results": {"notes": ["Another structure of this formula, one built by analogy with a form of Hf₂ZnAl₃, in space group R-3m, lies 15 meV per atom above the crystal.", "The magnetic order is undecided, since the lowest states are too close to rank with confidence. DFT often gives a metal weak moments that the real one lacks, so this one's may not be real.", "Its states at the Fermi level have no value with spin–orbit coupling, since the ground state and the further runs with it and without it don't all have the same net moment, which may or may not be the coupling's doing."]}, "run_times": {"relaxation_and_ground_state": ["The learned potential PET-MAD, first guess at the structure, which DFT may not use (12 atoms): 14 s on 4 vCPUs (AMD EPYC).", "r²SCAN single point, 9 runs (12 atoms): from 9 s (75 k-points, spin-polarised) to 64 s (196 k-points, spin-polarised, light settings) on 4 vCPUs (AMD EPYC), summing to 4.5 min.", "r²SCAN single point, 5 runs (spin-polarised): from 13 s (12 atoms, 486 k-points) to 21 s (24 atoms, 96 k-points, light settings) on 16 vCPUs (AMD EPYC), summing to 87 s.", "r²SCAN relaxation, 2 runs (12 atoms, 245 k-points): 9 s (4 steps) and 18 s (spin-polarised, 5 steps) on 16 vCPUs (AMD EPYC).", "r²SCAN single point with band energies (12 atoms, 486 k-points, bands at 95 k-points, spin-polarised): 20 s on 16 vCPUs (AMD EPYC).", "r²SCAN single point with density of states (12 atoms, 144 k-points, 1,152-point k-mesh for the density of states, spin-polarised): 17 s on 16 vCPUs (AMD EPYC).", "r²SCAN+SOC single point with density of states (12 atoms, 144 k-points, 1,152-point k-mesh for the density of states): 32 s on 16 vCPUs (AMD EPYC).", "Together these used 68 vCPU-minutes."]}}